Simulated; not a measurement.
{"formula": "Ag2RuO4", "space_group": "C2/m", "property": "band gap", "method": {"name": "HSE06, without phonons or spin–orbit coupling, but for the values that name the coupling", "program": "dft", "known_error": "In our tests on 13 compounds of Ru, Rh or Os without moments, to which it gave under 2.3 eV, HSE06's gap was always wider than the measured one, by 0.35 eV on average."}, "notes": ["HSE06's band edges were sought on its k-mesh, at points where the ground state's bands lie at or near their edges, and where its own levels pointed to a narrower gap. So a place that symmetry doesn't fix is usually taken from those bands, and is only rough.", "The change that spin–orbit coupling makes to the gap is from HSE06 made self-consistent with it.", "Coordinates of k are in the reciprocal axes of the conventional cell.", "The remaining notes are on the crystal's structure and ground state.", "r²SCAN puts Cu's and Ag's filled d levels too high, so such a compound's gap is typically 0.8 to 1.5 eV too narrow, and can close."], "structure": {"cell": {"a": 12.192, "b": 3.055, "c": 5.128, "beta": 112.44}, "sites": [["Ag", "4i", 0.3072, 0, 0.3383], ["Ru", "2a", 0, 0, 0], ["O", "4i", 0.1439, 0, 0.9707], ["O", "4i", 0.4486, 0, 0.7349]], "relaxed_in": "r²SCAN", "starting_structure": "a guess, made by putting other elements into another crystal's structure, and relaxing or resizing it with learned potentials"}, "values": {"band_gap_eV": 0.44, "gap_type": "indirect", "valence_top_at": "zone-boundary point k = (1, 0, −0.5)", "conduction_bottom_at": "near k = (0.97, 0.38, −0.48)", "least_direct_gap_eV": 0.83, "least_direct_gap_at": "near k = (0.8, 0.3, −0.26)", "band_gap_with_spin_orbit_eV": 0.42, "least_direct_gap_with_spin_orbit_eV": 0.84}, "ground_state": {"method": "r²SCAN", "program": "dft", "energy_above_hull_meV_per_atom": 20, "band_gap_eV": 0.0, "magnetic_order": "none"}, "run_times": {"this_property": ["HSE06 single point with band energies, 4 runs (7 atoms, 225 k-points): from 17 s (bands at 14 k-points) to 19 s (bands at 15 k-points) on 16 vCPUs (AMD EPYC), summing to 72 s.", "HSE06 single point (7 atoms, 225 k-points): 17 s on 16 vCPUs (AMD EPYC).", "r²SCAN+SOC single point with band energies (7 atoms, 405 k-points, with a search for the band edges over many further k-points): 10 s on 16 vCPUs (AMD EPYC).", "HSE06+SOC single point with band energies, 3 runs (7 atoms, 225 k-points): from 2.4 min (bands at 5 k-points) to 2.5 min (bands at 15 k-points) on 16 vCPUs (AMD EPYC), summing to 7.2 min.", "Together these used 2.4 vCPU-hours."]}}